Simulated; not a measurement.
{"formula": "UAsP", "space_group": "P4/nmm", "property": "band gap", "method": {"name": "HSE06, without phonons or spin–orbit coupling", "program": "dft", "known_error": "In our tests HSE06 closed several narrow gaps, of up to 0.3 eV, and an optical one of 0.75 eV. A zero can also be false where the real crystal has a lower symmetry."}, "notes": ["The run keeps the crystal's symmetry, so it could miss a gap that needs orbitals or charges to order.", "The remaining notes are on the crystal's structure and ground state.", "A partly filled 5f shell has several states in r²SCAN, and a calculation can end in one that is up to 0.1 eV per atom above the lowest, with another gap and another ranking of the magnetic orders. In our tests, r²SCAN's volumes for metals with moments on uranium ran from 4% too small to 7% too large.", "DFT can miss strong correlation in the 5f bands of uranium, so the real states at the Fermi level may be quite different.", "r²SCAN can give a metal moments that are too large, or that the real one lacks, and can choose the wrong order."], "caution": "The crystal's structure or ground state is in some doubt; see the notes after the results.", "structure": {"origin_choice": 2, "cell": {"a": 3.899, "c": 8.147}, "sites": [["U", "2c", 0.25, 0.25, 0.293], ["As", "2a", 0.75, 0.25, 0], ["P", "2c", 0.25, 0.25, 0.6381]], "relaxed_in": "r²SCAN", "starting_structure": "a calculated one from the Materials Project"}, "values": {"band_gap_eV": 0.0}, "ground_state": {"method": "r²SCAN", "program": "dft", "energy_above_hull_meV_per_atom": 0, "band_gap_eV": 0.0, "band_gap_with_spin_orbit_eV": 0.0, "magnetic_order": "antiferromagnetic"}, "notes_on_the_results": {"notes": ["The remaining notes are on the crystal's structure and ground state.", "The ground state's moments on uranium are the spins alone, without the orbital moments that spin–orbit coupling brings. The real moments on uranium, and their order, may be quite different, and in many such metals they vanish.", "In its magnetic order, a distortion strains the crystal by up to 1.2% and shifts atoms by up to 0.06 Å, which is averaged out in the structure that is given.", "Spin–orbit coupling takes the ground state's density of states at the Fermi level from 0.38 to 0.47 per eV per atom."]}, "run_times": {"this_property": ["HSE06 single point with band energies, 2 runs (12 atoms, 72 k-points, bands at 10 k-points, spin-polarised): 16 to 17 min each on 16 vCPUs (AMD EPYC).", "PBEsol+U single point, 3 runs (12 atoms, 12 k-points, spin-polarised): 18 to 41 s each on 4 vCPUs (AMD EPYC), summing to 81 s.", "PBEsol+U search for the lowest filling of the orbitals (12 atoms, 12 k-points, spin-polarised, light settings): 64 s on 4 vCPUs (AMD EPYC).", "HSE06 single point with band energies, with its SCF unconverged, 4 runs (12 atoms, 72 k-points, bands at 10 k-points, spin-polarised): 2.3 to 3.9 min each on 16 vCPUs (AMD EPYC), summing to 12 min.", "Together these used 12 vCPU-hours."]}}